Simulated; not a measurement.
{"formula": "Cs4PbBr6", "space_group": "R-3c", "property": "the gap in a hybrid whose exact exchange follows the crystal's screening at every distance", "method": {"name": "a range-separated dielectric-dependent hybrid, starting from the crystal as relaxed in r²SCAN+rVV10", "program": "dft", "run_in": "DD-RSH-CAM with spin–orbit coupling", "in_general": "DD-RSH-CAM (Chen et al., 2018, Phys. Rev. Materials 2, 073803) has full exact exchange at short range, and at long range a share 1/ε∞, by r²SCAN. Elements beyond Ni bring spin–orbit coupling, except beside some lanthanides. Zero-point motion is omitted. On 37 semiconductors without O or Cu, at measured cells, its mean error was 0.16 eV, and plain HSE06's 0.22. Many oxides' gaps are 0.5 to 1 eV too wide. The DFT code gives the permittivity, the screening and the levels. Our own scripts fit the range, and find the band edges, taking levels between the k-mesh's points from a like hybrid of shorter range."}, "values": {"band_gap_by_DD-RSH-CAM_in_eV": 5.45, "excess_of_the_least_direct_gap_over_the_band_gap_by_DD-RSH-CAM_in_eV": 0, "electronic_permittivity_by_r²SCAN": 3.01, "inverse_range_of_the_screening_in_Å⁻¹": 1.15}, "structure": {"cell": {"a": 13.597, "c": 17.244}, "sites": [["Cs", "6a", 0, 0, 0.25], ["Cs", "18e", 0.3769, 0, 0.25], ["Pb", "6b", 0, 0, 0], ["Br", "36f", 0.0297, 0.1948, 0.398]], "relaxed_in": "r²SCAN+rVV10", "starting_structure": "a measured one from the Crystallography Open Database"}, "notes_on_the_results": {"notes": ["The DFT code calculated the crystal as relaxed in r²SCAN+rVV10, with no atom moved, and made its orbitals self-consistent in the dielectric-dependent hybrid DD-RSH-CAM. Here its share of exact exchange falls from 100% at short range to 33.2% at long range, and the rest is PBE's. The share is half way down when two electrons are 0.41 Å apart.", "The share at long range is the inverse of the electronic permittivity, which by perturbation theory in r²SCAN is 3.01, the mean of the principal values 3.00, 3.00 and 3.04.", "The inverse range, μ = 1.15 Å⁻¹, is fitted to the screening, as calculated at 2078 wavevectors in the random-phase approximation on r²SCAN's bands.", "Band gap in DD-RSH-CAM, with spin–orbit coupling: 5.45 eV, direct, at a point near k = (0, 0, 1.25). Without the coupling the band gap is 6.16 eV, and indirect. The change that the coupling makes was found on a coarser k-mesh. Here k is in the reciprocal axes of the conventional cell."]}, "run_times": {"this_calculation": ["r²SCAN DFPT permittivity and Born charges with their ground state (22 atoms, 3×3×3 k-mesh, 3×3×3 k-mesh for the density and further k-points of its own for the field's response): 25 s on 16 vCPUs (AMD EPYC).", "RPA@r²SCAN dielectric matrix at one q-point with its ground state (22 atoms, 1 k-point, 3,839 empty bands, 100 eV screening cutoff): 2.5 min on 16 vCPUs (AMD EPYC).", "DD-RSH-CAM single point (22 atoms, 2×2×2 k-mesh): 71 s on 32 vCPUs (AMD EPYC).", "DD-RSH-CAM single point (22 atoms, 4 k-points): 65 s on 16 vCPUs (Intel Xeon).", "r²SCAN+SOC single point with band energies (22 atoms, 2×2×2 k-mesh, with a search for the band edges over many further k-points): 17 s on 16 vCPUs (AMD EPYC).", "DD-RSH-CAM's screened stand-in single point with band energies (22 atoms, 4 k-points, bands at 2 k-points): 2.8 min on 16 vCPUs (Intel Xeon).", "DD-RSH-CAM+SOC single point (22 atoms, 4 k-points): 8.2 min on 16 vCPUs (AMD EPYC).", "DD-RSH-CAM's screened stand-in+SOC single point with band energies (22 atoms, 4 k-points, bands at 3 k-points): 14 min on 32 vCPUs (AMD EPYC).", "Together these used 12 vCPU-hours."]}}